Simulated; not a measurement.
{"formula": "YTiO3", "space_group": "Cc", "property": "lattice thermal conductivity", "of": {"temperature_K": 600}, "method": {"name": "the phonons' Boltzmann equation with three-phonon, four-phonon and isotope scattering but none by spins, and wave-like tunnelling between branches, on forces from r²SCAN+U", "program": "The DFT code, phono3py 4.13 and FourPhonon 1.3, with our own scripts for the force constants", "known_error": "In our test of r²SCAN near 300 K on 7 crystals with such strongly damped phonons, it was typically a factor of 1.4 from the measured value, and mostly too low. None of those was a metal or a magnet, or held hydrogen."}, "notes": ["The crystal is taken as perfectly ordered, and any mixing of its elements on one kind of site, as in a solid solution, would usually lower the conductivity, and greatly if their masses differ widely.", "The conductivity is a mean over directions, for the perfect lattice as it is at 0 K, whether or not that survives to this temperature.", "The force constants were fitted to the forces in 128 randomly displaced supercells, with Born charges found by perturbation theory with PBEsol+U, on the crystal as relaxed in that, with a U of 4 eV on Ti.", "The forces are those of the antiferromagnetic state that was calculated, at 0 K. Heat that the spins carry is left out, and so is their scattering of phonons. That scattering would lower the lattice's part, above all where the spins are disordered. In our test at 300 K, MnF₂, MnO and MnTe, and NiO and Fe₂O₃ with a U, came out at 0.7 to 1.4 times their measured conductivities, but Cr₂O₃ at 3.4 times.", "The strongest bonds set the cubic forces' share, which says little of a loosely held atom.", "The carriers' medians are weighted by the heat that each mode carries, and that of the free path needn't be the product of the other two. These medians follow whichever modes still carry the heat, so more scattering can raise them.", "Branches are counted from the lowest at each wavevector.", "The phonons' mesh has 210 wavevectors, and a listed mode's share of the heat is that of all its equivalent wavevectors together. The modes nearest Γ also stand for the longer waves that the mesh misses, so their shares, and those of the lowest frequencies, depend on the mesh.", "Tunnelling between branches is in the conductivity, and is left out of the shares of the heat and of the medians.", "An element's sites are numbered in the order in which the structure lists them.", "The heat capacity and the diffusivity too are the vibrations' alone.", "Wavevectors q are in the reciprocal axes of the conventional cell.", "The remaining notes are on the crystal's structure and ground state.", "r²SCAN+U can choose the wrong magnetic order, or give one to a crystal that really has none.", "A U can give moments to a compound with one d electron that really has none, as it does the metal SrVO₃, and VO₂, whose ions really pair.", "With a U, an order of the d orbitals can distort a crystal far more than it really does."], "caution": "Some of these results are doubtful; see the notes after them.", "structure": {"cell": {"a": 10.591, "b": 6.117, "c": 11.811, "beta": 90.35}, "sites": [["Y", "4a", 0, 0.0021, 0], ["Y", "4a", 0.1618, 0.4982, 0.4586], ["Y", "4a", 0.3275, 0.0033, 0.0019], ["Ti", "4a", 0.1846, 0.1871, 0.7336], ["Ti", "4a", 0.3304, 0.3902, 0.2338], ["Ti", "4a", 0.4692, 0.1922, 0.734], ["O", "4a", 0.0047, 0.0045, 0.7166], ["O", "4a", 0.0064, 0.345, 0.0734], ["O", "4a", 0.158, 0.492, 0.2585], ["O", "4a", 0.1631, 0.1481, 0.9036], ["O", "4a", 0.1641, 0.193, 0.5625], ["O", "4a", 0.3184, 0.3535, 0.0717], ["O", "4a", 0.3299, 0.0105, 0.2122], ["O", "4a", 0.3444, 0.3228, 0.3923], ["O", "4a", 0.4808, 0.1782, 0.8961]], "relaxed_in": "r²SCAN+U (U = 1.4 eV on Ti)", "starting_structure": "a calculated one from the Alexandria database"}, "values": {"conductivity_W_per_m_K": 2.9, "conductivity_by_axis_W_per_m_K": {"a": 2.6, "b": 2.4, "c": 3.6}, "isotopically_pure_conductivity_W_per_m_K": 2.9, "conductivity_in_100_nm_grains_W_per_m_K": 2.4, "conductivity_by_axis_within_one_100_nm_grain_W_per_m_K": {"a": 2.1, "b": 2.0, "c": 2.9}, "frequency_below_which_heat_is_carried_in_100_nm_grains_cm-1": {"50%": 72, "90%": 208}, "percent_of_heat_by_the_lowest_three_branches_in_100_nm_grains": 64, "lattice_thermal_diffusivity_mm2_per_s": 0.95, "isochoric_heat_capacity_MJ_per_m3_K": 3.04, "heat_carriers": {"median_free_path_nm": 22, "median_speed_km_per_s": 3.7, "median_lifetime_ps": 5.3, "percent_of_heat_capacity_that_carries_half_the_heat": 0.33}, "frequency_below_which_heat_is_carried_cm-1": {"50%": 62, "90%": 172}, "percent_of_heat_by_frequency_cm-1": {"0 to 50": 39, "50 to 100": 42, "100 to 150": 6, "150 to 200": 5, "200 to 250": 1, "250 to 300": 0, "300 to 350": 1, "350 to 400": 1, "over 400": 5}, "percent_of_heat_by_branch": {"1": 23, "2": 32, "3": 17, "4": 4, "5": 8, "6": 0, "7 to 90": 16}, "modes_that_carry_the_most_heat": [{"branch": 2, "at": "q = (0, 0, 1/3)", "equivalent_wavevectors": 2, "frequency_cm-1": 42, "speed_km_per_s": 4.3, "lifetime_ps": 20, "percent_of_heat": 4.5}, {"branch": 3, "at": "q = (0, 0, 1/3)", "equivalent_wavevectors": 2, "frequency_cm-1": 72, "speed_km_per_s": 7.2, "lifetime_ps": 6.6, "percent_of_heat": 4.3}, {"branch": 2, "at": "q = (1/5, 0, 0)", "equivalent_wavevectors": 2, "frequency_cm-1": 28, "speed_km_per_s": 4.4, "lifetime_ps": 31, "percent_of_heat": 4.1}, {"branch": 3, "at": "q = (1/5, 0, 0)", "equivalent_wavevectors": 2, "frequency_cm-1": 42, "speed_km_per_s": 6.6, "lifetime_ps": 11, "percent_of_heat": 3.1}, {"branch": 2, "at": "q = (1/5, 1/7, 0)", "equivalent_wavevectors": 4, "frequency_cm-1": 43, "speed_km_per_s": 4.1, "lifetime_ps": 12, "percent_of_heat": 3.0}, {"branch": 1, "at": "q = (0, 0, 1/3)", "equivalent_wavevectors": 2, "frequency_cm-1": 41, "speed_km_per_s": 4.1, "lifetime_ps": 14, "percent_of_heat": 3.0}, {"branch": 2, "at": "q = (0, 1/7, 0)", "equivalent_wavevectors": 2, "frequency_cm-1": 33, "speed_km_per_s": 4.1, "lifetime_ps": 19, "percent_of_heat": 3.0}, {"branch": 2, "at": "q = (0, 1/7, 1/3)", "equivalent_wavevectors": 4, "frequency_cm-1": 51, "speed_km_per_s": 4.0, "lifetime_ps": 9.1, "percent_of_heat": 2.7}], "heat_capacity_weighted_anharmonic_linewidth_percent_of_frequency": 4.7, "cubic_forces_at_classical_thermal_displacements_percent_of_harmonic": 22, "four_phonon_percent_of_heat_carrying_phonons_scattering": 8, "tunnelling_percent_of_conductivity": 30}, "ground_state": {"method": "r²SCAN+U", "program": "dft", "energy_above_hull_meV_per_atom": 43, "magnetic_order": "antiferromagnetic", "kind_of_order_is_decided_in_this_method": false}, "notes_on_the_results": {"notes": ["Those differ slightly, which adds to the error of any difference between the runs, and can by itself fail a check.", "The conductivity would be 6% higher without four-phonon scattering, and unchanged in the relaxation-time approximation.", "Our own correction for the longest sound waves, which phono3py's mesh samples poorly, gives 15% of the conductivity.", "The grains' walls are taken to scatter every phonon. The conductivity in grains includes 0.87 W/(m K) of tunnelling, which was calculated again with the walls' scattering added to the modes' widths. The values by axis within one grain include tunnelling.", "Tunnelling isn't calculated again for the mean values without four-phonon scattering and with one isotope of each element, but is held at 0.87 W/(m K).", "By the fitted force constants, the lowest optical mode at Γ is 91 cm⁻¹, moving the atoms mostly along b, with 83% of its kinetic energy on Y (30% on Y1 and 29% on Y3) and 15% on O; and the lowest mode of the waves that double the cell, at q = (0, 0, 1/2), is 59 cm⁻¹, moving the atoms mostly along b, with 55% of its kinetic energy on Y (18% on Y2 and 18% on Y1), 23% on Ti and 22% on O. A mode can be low because its atoms are heavy, so these shares needn't show which atom is held most loosely.", "At 600 K its phonons are strongly damped. Heat then also shifts their frequencies, which is left out, and can change the value by a third or more.", "A separate calculation of its harmonic spectrum, by frozen waves, found no imaginary mode at its own wavevectors.", "The remaining notes are on the crystal's structure and ground state.", "The crystal's relaxation began in space group P6_3cm with 30 atoms in the primitive cell, and didn't keep that symmetry.", "The crystal lies 43 meV per atom above another structure of this formula, a measured one (COD 2101923) in space group Pnma.", "The magnetic order is undecided, since the lowest states are too close to rank with confidence."]}, "run_times": {"this_property": ["Drawing of randomly displaced supercells: 6 s on 4 vCPUs (Intel Xeon).", "r²SCAN+U single point, 142 runs (spin-polarised): from 63 s (90 atoms, 6 k-points) to 14 min (150 atoms, 6 k-points) on 16 vCPUs, summing to 9.5 h.", "r²SCAN+U single point (120 atoms, 6 k-points, spin-polarised): 12 min on 16 vCPUs (AMD EPYC).", "r²SCAN+U single point, 3 runs (spin-polarised): from 51 min (150 atoms, 4 k-points) to 7.0 h (150 atoms, 6 k-points) on 32 vCPUs (Intel Xeon), summing to 9.1 h.", "r²SCAN+U single point, with its SCF unconverged, 3 runs (spin-polarised): from 16 min (120 atoms, 2×2×2 k-mesh) to 37 min (150 atoms, 6 k-points) on 16 vCPUs (AMD EPYC), summing to 79 min.", "PBEsol+U single point, 3 runs (30 atoms, spin-polarised): from 23 s (32 k-points) to 64 s (96 k-points) on 16 vCPUs, summing to 1.9 min.", "PBEsol+U search for the lowest filling of the orbitals (30 atoms, 9 k-points, spin-polarised, light settings): 1.8 min on 4 vCPUs (AMD EPYC).", "PBEsol+U relaxation (30 atoms, 32 k-points, spin-polarised, 9 steps): 3.2 min on 16 vCPUs (Intel Xeon).", "PBEsol+U single point with band energies, 3 runs (30 atoms, 96 k-points, spin-polarised): from 59 s (bands at 30 k-points) to 2.4 min (bands at 70 k-points) on 16 vCPUs, summing to 5.7 min.", "PBEsol+U DFPT permittivity and Born charges with their ground state (30 atoms, 50 k-points, further k-points of its own for the field's response, spin-polarised): 12 min on 16 vCPUs (Intel Xeon).", "phono3py and FourPhonon, phonon Boltzmann transport with three-phonon scattering and randomly sampled four-phonon processes, after a fit of force constants to given forces (30 atoms, 210 three-phonon q-points): 41 min on 32 vCPUs (AMD EPYC).", "Together these used 495 vCPU-hours."]}}